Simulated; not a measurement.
{"formula": "Cs2CdU3S8", "space_group": "R3m", "property": "magnetic ordering temperature, exchange couplings and magnons", "method": {"name": "r²SCAN+rVV10 fit to collinear orders' energies, with a classical Monte Carlo", "program": "The DFT code and UppASD 6.0.2", "known_error": "Our tests had too few crystals with such spins to give its error."}, "notes": ["These values belong to the calculated collinear order, which may well not be the real one, and another order would have others.", "The couplings are from the energies of collinear orders, with the relaxed crystal held. 12 runs were made, in cells of up to 28 atoms. The k-meshes have 24 to 50 points.", "The Curie–Weiss temperature is much rougher than an ordering temperature, and can have the wrong sign where couplings compete.", "With the same couplings, quantum spins S would have mean-field and Curie–Weiss temperatures (S + 1)/S times as large as these classical ones.", "The remaining notes are on the crystal's structure and ground state.", "A partly filled 5f shell has several states in r²SCAN, and a calculation can end in one that is up to 0.1 eV per atom above the lowest, with another gap and another ranking of the magnetic orders.", "The ground state's moments on uranium are the spins alone, without the orbital moments that spin–orbit coupling brings. The real moments on uranium, and their order, may be quite different, or they may vanish.", "r²SCAN puts the filled 5f levels of uranium too high and the empty ones too low, so the real gap may be much wider than r²SCAN's.", "r²SCAN+rVV10 can choose the wrong magnetic order, or give one to a crystal that really has none."], "caution": "Some of these results are doubtful; see the notes after them.", "structure": {"cell": {"a": 7.996, "c": 25.49}, "sites": [["Cs", "3a", 0, 0, 0], ["Cs", "3a", 0, 0, 0.3482], ["Cd", "3a", 0, 0, 0.5085], ["U", "9b", 0.1654, 0.8346, 0.8321], ["S", "3a", 0, 0, 0.2194], ["S", "3a", 0, 0, 0.7751], ["S", "9b", 0.1631, 0.8369, 0.1097], ["S", "9b", 0.1724, 0.8276, 0.5575]], "relaxed_in": "r²SCAN+rVV10", "starting_structure": "a calculated one from the Alexandria database"}, "values": {"curie_temperature_K": null}, "ground_state": {"method": "r²SCAN+rVV10", "program": "dft", "energy_above_hull_meV_per_atom": 43, "magnetic_order": "ferromagnetic", "kind_of_order_is_decided_in_this_method": false}, "notes_on_the_results": {"notes": ["Because of the f moments of U, none of the figures below is given as a value.", "They are fitted to E = −Σ J e·e over pairs of unit vectors, so a positive J favours parallel spins. There are 6 couplings, out to 8.8 Å, which take in those of longer bonds. Of the couplings, 4 are too small to tell from none, and taken as none. The fit misses the energies by 1.1 meV per spin, where those energies span 71 meV per spin. So large a misfit could hide weak couplings that matter, so the results are rough. The spins are U 2.0 μB, by the orders' net moments. Spin–orbit coupling is left out, and the functional describes the f moments of U badly, so what follows may be far from the truth.", "The chief couplings in meV, each with the first atom's number of such neighbours: U–U +24.0 (2 at 3.97 Å), +27.1 (2 at 4.03 Å).", "All of one atom's couplings add up to: U +102 meV.", "In the model this order is stable against every small turn, so no spiral, canting or other order lies lower.", "In a classical Monte Carlo (UppASD) it orders at 152 K, against 395 K in mean field. In one direction its order has next to no stiffness, since its layers or chains are hardly coupled or since couplings cancel, and a lone layer or chain of such spins never quite orders. So the Monte Carlo's figure is only an estimate: the temperature at which the order spreads across the finite sample that was simulated, or across one of its layers. Whether and where the real crystal orders would depend on its anisotropy and on quantum fluctuations, which are left out. The Curie–Weiss temperature is +395 K for these classical spins.", "Magnons, by UppASD's linear spin-wave theory without anisotropy: their band is 153 meV wide, and some spins twist almost freely, at least in one direction, so no stiffness is given for the long waves.", "The remaining notes are on the crystal's structure and ground state.", "The magnetic order is undecided, since the lowest states are too close to rank with confidence."]}, "run_times": {"this_property": ["r²SCAN+rVV10 single point, 11 runs (spin-polarised): from 23 s to 5.6 min (both of those: 28 atoms, 24 k-points) on 16 vCPUs, summing to 17 min.", "r²SCAN+rVV10 single point (14 atoms, 50 k-points, spin-polarised): 57 s on 4 vCPUs (Intel Xeon).", "UppASD, classical Heisenberg Monte Carlo temperature scan with the model's ground state and spin waves (3 spins and 6 couplings per cell, supercells of some thousands of spins): 25 s on 16 vCPUs (Intel Xeon).", "Together these used 4.8 vCPU-hours."]}}